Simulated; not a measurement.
{"material": "amorphous Si₆₁Y₃₉ oxide", "nominal_atomic_percent": {"O": 64.35, "Si": 21.75, "Y": 13.9}, "how_its_cells_were_made": "The learned potential PET-MAD-S 1.6 cooled 6 melts of about 101 atoms (starting temperature 3900 to 4200 K) at 86 to 92 K/ps, with its pressure corrected to DFT's, to 45% of their starting temperature, and then to 300 K in a few ps. VASP, in r²SCAN+rVV10 without spin, then relaxed each glass's atoms and volume at 0 K. Springs kept the hot anions from pairing. So fast a quench leaves more disorder than a real glass has, and the composition may really crystallise or unmix.", "cell": "Number 4 of 6. One cell's values scatter about the glass's.", "atoms_in_the_cell": {"O": 65, "Si": 22, "Y": 14}, "structure": {"method": "A learned potential's quench, last relaxed in r²SCAN+rVV10 by our DFT code.", "cubic_cell_side_angstrom": 10.985, "positions_angstrom": {"O": [[10.71, 3.63, 7.27], [6.98, 0.16, 9.12], [9.48, 8.24, 6.72], [6.13, 4.13, 5.82], [4.34, 5.17, 10.68], [2.56, 7.37, 7.4], [10.9, 6.11, 7.98], [10.74, 1.17, 3.83], [2.85, 7.13, 2.7], [1.49, 1.21, 5.95], [5.45, 7.63, 3.23], [4.54, 7.7, 0.42], [6.63, 8.76, 8.28], [3.72, 9.91, 3.82], [2.09, 4.57, 7.46], [3.61, 2.74, 1.37], [1.71, 0.27, 8.16], [9.34, 10.69, 1.62], [1.18, 3.26, 4.31], [3.19, 9.35, 9.24], [4.91, 6.81, 8.8], [6.76, 0.37, 0.78], [0.68, 8.56, 8.71], [6.91, 8.86, 10.88], [9.3, 6.61, 0.26], [8.52, 4.95, 6.65], [0.6, 4.2, 9.68], [4.05, 5.48, 4.38], [0.82, 6.6, 4.36], [7.67, 1.43, 2.84], [3.15, 10.21, 6.41], [1.42, 4.94, 2.35], [5.26, 2.93, 3.58], [1.65, 10.22, 2.23], [8.8, 3.51, 3.99], [6.39, 6.56, 6.7], [8.66, 3.67, 9.0], [7.19, 4.41, 1.94], [6.17, 1.5, 5.66], [8.64, 2.24, 6.84], [5.98, 3.27, 10.51], [7.61, 6.42, 9.11], [1.12, 2.59, 0.68], [3.21, 2.97, 9.86], [5.58, 9.4, 5.62], [10.63, 1.69, 9.69], [3.65, 7.75, 5.18], [0.3, 7.35, 1.91], [10.56, 10.78, 6.99], [9.74, 3.53, 0.56], [4.23, 0.22, 1.76], [8.08, 10.64, 6.69], [2.51, 1.3, 3.54], [7.04, 9.9, 2.86], [7.5, 5.84, 4.37], [9.49, 5.46, 2.61], [4.18, 0.79, 8.46], [3.84, 2.99, 5.69], [0.95, 9.49, 5.51], [4.66, 4.05, 8.18], [8.96, 9.59, 9.34], [2.62, 0.65, 10.61], [2.52, 6.92, 9.92], [8.95, 7.98, 2.72], [9.21, 9.94, 4.67]], "Si": [[3.98, 9.36, 5.31], [7.35, 9.63, 9.59], [2.97, 10.94, 9.17], [0.62, 4.68, 8.13], [5.38, 2.81, 5.18], [4.08, 6.71, 10.31], [10.9, 2.98, 10.55], [8.09, 4.74, 3.22], [6.44, 7.14, 8.31], [9.42, 9.8, 6.29], [9.69, 6.9, 1.8], [2.65, 2.17, 0.21], [2.99, 10.89, 2.75], [4.07, 6.99, 3.77], [1.35, 10.66, 6.61], [1.17, 1.66, 4.43], [1.36, 6.48, 2.85], [7.83, 0.06, 1.95], [4.64, 3.85, 9.79], [7.17, 5.33, 5.91], [9.09, 3.65, 7.46], [2.2, 8.08, 8.83]], "Y": [[9.12, 0.77, 8.57], [0.62, 7.46, 6.27], [2.88, 2.45, 7.53], [7.91, 4.7, 10.73], [5.83, 2.17, 1.57], [3.14, 3.7, 3.35], [10.69, 3.48, 2.62], [8.45, 1.32, 4.85], [5.43, 9.33, 1.4], [3.91, 5.69, 6.78], [5.88, 10.89, 7.22], [7.3, 8.38, 4.24], [9.74, 7.57, 9.2], [10.68, 9.74, 2.94]]}}, "density": {"method": "The volume that VASP's r²SCAN+rVV10 gave after the learned potential's quench.", "known_error": "It was 4% from the measured density (root mean square) in 45 oxide glasses and dense films.", "g_per_cm3": 3.64}, "thermal_conductivity": {"method": "Calculated by the harmonic theory of Allen and Feldman, in r²SCAN+rVV10 without spin, by our plane-wave PAW DFT code. That relaxed the cell's atoms again at its volume, to 0.003 eV/Å, and found its force constants by perturbation theory, at 500 eV and Γ. They were interpolated to 4×4×4 wavevectors, with the long-ranged forces of the Born charges. A mode's diffusivity sums its couplings to the others by the heat flux, and we gave that sum's delta function a Gaussian's standard deviation of 1.3 meV, which is four spacings of the lower half of the modes. The modes have Bose–Einstein statistics, and the structure is frozen at every temperature. Anharmonicity, the long free paths of sound waves, any electrons' heat and a film's interfaces are left out.", "known_error": "It usually reads low, and it failed its check on films. For about 55 bulk oxide glasses at room temperature, it gave a median 0.8 of the measured value, and 0.65 to 1.1 for eight in ten. About a quarter of those were measured as diffusivities, which we multiplied by our own heat capacities. For 19 oxide and nitride films the median was 0.8 too, but that range was 0.5 to 1.6, and it predicted the changes between one laboratory's films no better than assuming none. In–Zn and In–Ga–Zn oxides read 0.45 to 0.75, and no oxide of Hf or Zr could be checked. Other temperatures are nearly unchecked, and the cold values can be much lower still, as Si₃N₄'s was at 100 K.", "at_300_k_w_per_m_k": 0.697, "along_x_y_and_z_at_300_k_w_per_m_k": [0.709, 0.723, 0.658], "by_temperature_w_per_m_k": {"100 K": 0.376, "150 K": 0.502, "200 K": 0.588, "250 K": 0.65, "300 K": 0.697, "400 K": 0.761, "500 K": 0.802, "600 K": 0.829}}, "dielectric_response": {"method": "Perturbation theory in r²SCAN+rVV10 by our DFT code, on a shifted 2×2×2 mesh, with the ions' part from the harmonic modes at Γ. One soft mode can dominate that part in a cell.", "known_error": "These weren't themselves checked against measurements. In 356 oxide cells both constants were a median 2% above those of a method in VASP, whose static constant erred by about 25% against measured oxides. That one was 1.6 to 1.8 times too high for five of nine films with much La or Zr, and only 0.4 to 0.6 of the four highest measured constants, those of Nb₂O₅, SrTa₂O₆, LaLuO₃ and a bismuth borate.", "electronic_dielectric_constant": 2.92, "static_dielectric_constant": 9.85, "mean_born_charges_e": {"O": -1.88, "Si": 3.23, "Y": 3.67}}, "run_times": ["r²SCAN+rVV10 relaxation, perturbation theory with a field and Allen–Feldman sums in our DFT code (101 atoms): 487 s on 16 vCPUs (AMD EPYC)."]}